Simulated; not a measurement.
{"formula": "Mn2Sn(PO4)3", "space_group": "R-3c", "property": "magnetic moments under pressure", "method": {"name": "r²SCAN+U (U = 1.7 eV on Mn), from cells of slightly less and more volume with the shape and atoms relaxed, at 0 K", "program": "dft", "known_error": "In our tests of r²SCAN on three strongly magnetic metals, the net moment's fall with pressure was within 12% of the measured one in two of them, but three times too small in YFe₂, and in 29 crystals whose d ln m/d ln V was 1 or more, another meta-GGA found no magnetic order in half, and typically differed by a factor of two in the rest."}, "notes": ["The values leave out spin–orbit coupling.", "The remaining notes are on the crystal's structure and ground state.", "r²SCAN+U can choose the wrong magnetic order, or give one to a crystal that really has none."], "caution": "Some of these results are doubtful; see the notes after them.", "structure": {"cell": {"a": 8.71, "c": 20.425}, "sites": [["Mn", "12c", 0, 0, 0.1511], ["Sn", "6b", 0, 0, 0], ["P", "18e", 0.3027, 0, 0.25], ["O", "36f", 0.0012, 0.1716, 0.9277], ["O", "36f", 0.0107, 0.2147, 0.3116]], "relaxed_in": "r²SCAN+U (U = 1.7 eV on Mn)", "starting_structure": "a calculated one from the Alexandria database"}, "values": {"hydrostatic_bulk_modulus_GPa": 136}, "ground_state": {"method": "r²SCAN+U", "program": "dft", "energy_above_hull_meV_per_atom": 112, "magnetic_order": "ferromagnetic", "kind_of_order_is_decided_in_this_method": false}, "notes_on_the_results": {"notes": ["With 2% less and more volume (steps of 0.02 in ln V), and the shape and atoms relaxed, in the same magnetic order, the pressure changes by +2.84 and −2.59 GPa, which is a bulk modulus of 136 GPa. Each 1% of volume changes a by 0.25% and c by 0.51%.", "The integral of the spin density's size, which is 0.52 μB per atom, changes by −0.30% when squeezed and by +0.33% when stretched, so d ln m/d ln V is 0.16. The net moment doesn't change.", "Its elastic constants didn't settle whether the structure is mechanically stable, and these results are for it with its symmetry kept.", "The remaining notes are on the crystal's structure and ground state.", "A distortion to a lower symmetry strains the crystal by up to 1.4% and shifts atoms by up to 0.07 Å, which is averaged out in the structure that is given.", "The ground state's Fermi level lies about 0.3 eV below a gap of about 1.3 eV, with 2 holes between them for every 36 atoms.", "The crystal comes out as a metal with its U, which suits insulators: a U favours moments, and an order of charges or orbitals that would open a gap can be missed."]}, "run_times": {"this_property": ["r²SCAN+U relaxation in a fixed cell, 7 runs (36 atoms, 192 k-points, spin-polarised): from 4.2 min (5 steps) to 10 min (7 steps) on 16 vCPUs (Intel Xeon), summing to 44 min."]}}